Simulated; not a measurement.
{"formula": "Sr2FeTaO6", "space_group": "P2_1/c", "property": "relaxed structure and formation energy", "method": {"name": "r²SCAN+U (U = 2.5 eV on Fe)", "program": "dft", "known_error": "On oxides and halides with a U in our tests, it missed measured formation enthalpies by 0.03 eV per atom and volumes by 1% on average. Its competing phases and elements may have used any of our builds. Put on one zero, their energies agreed within 0.13 meV per atom in nine of ten, but about one magnetic run in fifty ended in another state."}, "notes": ["A learned potential took the relaxation's first steps, and DFT finished it. No distortion of lower symmetry was looked for, except any that an order of spins or orbitals brings, so the crystal may be unstable against one.", "The values with spin–orbit coupling rest on a further run, with no atom moved and the spins started along c. All the others leave it out.", "The hull is built from a list of measured and predicted phases of these elements, in the same method. Most of those were relaxed by a learned potential and then loosely by DFT, which in a few left the potential's cell as it was.", "The energies of the metals with a U, and of O₂, F₂ and Cl₂, each have a shift that is fitted to measured formation enthalpies.", "A label such as O1 counts that element's sites, in the structure's order.", "The formation energy is relative to fcc Sr (ferromagnetic in r²SCAN, unlike the real metal; the moments lower that metal by about 8 meV per Sr atom), Fe's fitted energy, bcc Ta and O₂'s fitted energy.", "Its gap is called direct or indirect in the zone of the magnetic cell, which is twice as large as the crystal's primitive cell and folds its bands.", "In our tests on oxides, the gap in r²SCAN with a U missed measured ones by 0.5 eV on average, and was about as often too wide as too narrow.", "r²SCAN+U can choose the wrong magnetic order, or give one to a crystal that really has none."], "structure": {"cell": {"a": 5.634, "b": 5.613, "c": 9.724, "beta": 125.41}, "sites": [["Sr", "4e", 0.2473, 0.0087, 0.7497], ["Fe", "2a", 0, 0, 0], ["Ta", "2d", 0.5, 0, 0.5], ["O", "4e", 0.2141, 0.2343, 0.4748], ["O", "4e", 0.2408, 0.7386, 0.4746], ["O", "4e", 0.3012, 0.0034, 0.2525]], "relaxed_in": "r²SCAN+U (U = 2.5 eV on Fe)", "before_relaxation": {"source": "a calculated one from the Materials Project", "space_group": "P2_1/c", "cell": {"a": 5.679, "b": 5.667, "c": 9.815, "beta": 125.35}, "sites": [["Sr", "4e", 0.2469, 0.0126, 0.7497], ["Fe", "2a", 0, 0, 0], ["Ta", "2d", 0.5, 0, 0.5], ["O", "4e", 0.2086, 0.2293, 0.4742], ["O", "4e", 0.2449, 0.7338, 0.4739], ["O", "4e", 0.3026, 0.0051, 0.2525]]}}, "values": {"formation_energy_eV_per_atom": -3.023, "energy_above_hull_meV_per_atom": 0, "band_gap_eV": 2.68, "gap_is_direct": false, "least_direct_gap_eV": 2.7, "density_g_per_cm3": 6.73, "volume_Å3_per_atom": 12.53, "magnetic_order": "antiferromagnetic", "kind_of_order_is_decided_in_this_method": true, "net_moment_μB_per_formula_unit": 0.0, "formation_energy_with_spin_orbit_eV_per_atom": -3.021, "band_gap_with_spin_orbit_eV": 2.64, "dimensions_of_bonding": 3, "is_polar": false, "nearest_neighbours_Å": {"Ta–O": 1.98, "Fe–O": 2.02, "Sr–O": 2.56}, "neighbours": {"Sr": "12 O at 2.56 to 3.08 Å [SrO₁₂ cuboctahedron]", "Fe": "6 O at 2.02 Å [FeO₆ octahedron]", "Ta": "6 O at 1.98 Å [TaO₆ octahedron]", "O1": "1 Ta at 1.98 Å, 1 Fe at 2.02 Å (Ta–O–Fe 167°) and 4 Sr at 2.61 to 3.06 Å", "O2": "1 Ta at 1.98 Å, 1 Fe at 2.02 Å (Ta–O–Fe 167°) and 4 Sr at 2.61 to 3.06 Å", "O3": "1 Ta at 1.98 Å, 1 Fe at 2.02 Å (Ta–O–Fe 164°) and 4 Sr at 2.56 to 3.08 Å"}, "shortest_distances_of_other_pairs_Å": {"Sr–Fe": 3.39, "Sr–Ta": 3.4, "Sr–Sr": 3.96, "Fe–Ta": 3.96}, "lowest_mixture_of_other_formulas": [{"formula": "Sr5Ta4O15", "space_group": "P-3c1", "share_of_atoms": 0.6, "formation_energy_eV_per_atom": -3.421, "structure_is_from": "the Materials Project"}, {"formula": "Sr2Fe2O5", "space_group": "Ima2", "share_of_atoms": 0.338, "formation_energy_eV_per_atom": -2.415}, {"formula": "Fe2O3", "space_group": "R-3c", "share_of_atoms": 0.062, "formation_energy_eV_per_atom": -1.703, "structure_is_from": "the Materials Project"}], "energy_above_that_mixture_meV_per_atom": -48}, "measured": ["Measured on Sr2FeTaO6 (alloy, Pnma): band gap 2.08 eV (nanostructure, diffuse reflectance).", "Measured: volume 12.57 Å³/atom (diffraction)."], "notes_on_the_results": {"notes": ["Through its 12 O, Sr shares faces with 6 Sr, 4 Fe and 4 Ta, and corners with 12 Sr. Through its 6 O, Fe shares faces with 8 Sr, and corners with 6 Ta. Through its 6 O, Ta shares faces with 8 Sr, and corners with 6 Fe.", "Another structure of this formula, one from the Materials Project in space group Fm-3m, lies 7 meV per atom above the crystal.", "The relaxed crystal is itself among the listed phases, one from the Materials Project, and the Materials Project or the COD lists a sample in its space group.", "Occupations of the d shells' natural orbitals, out of 1 for each spin, with U = 2.5 eV on Fe: Fe, majority 1.00 × 3, 0.99 × 2 and minority 0.24 × 2, 0.10 × 2, 0.09."]}, "run_times": {"relaxation_and_ground_state": ["r²SCAN+U single point, 5 runs (20 atoms): from 11 s to 27 s (both of those: 36 k-points, spin-polarised) on 4 vCPUs, summing to 76 s.", "r²SCAN+U single point, 7 runs (spin-polarised, light settings): from 6 s (20 atoms, 36 k-points) to 25 s (40 atoms, 16 k-points) on 16 vCPUs (AMD EPYC), summing to 1.8 min.", "r²SCAN+U relaxation (20 atoms, 36 k-points, spin-polarised, 9 steps): 49 s on 4 vCPUs (Intel Xeon 6975P-C).", "r²SCAN+U relaxation, 2 runs (spin-polarised): 13 s (20 atoms, 150 k-points, 2 steps) and 68 s (40 atoms, 80 k-points, 4 steps) on 16 vCPUs (AMD EPYC).", "r²SCAN+U relaxation (20 atoms, 160 k-points, spin-polarised, 2 steps): 4 s on one H100 GPU.", "r²SCAN+U single point with band energies, 3 runs (40 atoms, spin-polarised): from 21 s (12 k-points, bands at 12 k-points) to 76 s (80 k-points, bands at 73 k-points) on 16 vCPUs (AMD EPYC), summing to 2.7 min.", "r²SCAN+U+SOC single point with band energies (40 atoms, 12 k-points, bands at 12 k-points): 4.5 min on 16 vCPUs (AMD EPYC).", "Together these used 2.9 vCPU-hours and 4 s of an H100."]}}